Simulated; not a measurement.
{"formula": "Gd3RuO7", "space_group": "Cmc2_1", "property": "thermal expansion", "method": {"name": "the quasi-harmonic approximation to first order (Grüneisen's relation), by finite displacements in r²SCAN", "program": "The DFT code for the forces and stresses, with our own scripts for the phonons and their sums", "known_error": "In our test of r²SCAN on 31 insulators without moments, mostly simple and all bonded in three dimensions, the mean coefficient near 300 K was typically 9% from the measured one, and nine in ten were within 20%, while the seven whose axes were compared, all uniaxial, were typically 1 × 10⁻⁶/K off along an axis and 4 at worst, which a crystal that expands more may exceed."}, "notes": ["The phonons are frozen waves at 4 special wavevectors, in supercells of up to 44 atoms, with the crystal pulled and pushed by up to 0.8%.", "The modes and the stiffness are kept as at 0 K, so above 300 K a real crystal's coefficient usually rises further than these do.", "The full quasi-harmonic approximation, which lets the crystal soften as it swells and here, as a simplification, takes each frequency as a straight line in the strain, tends to overshoot in insulators.", "The listed modes are at the volume of 0 K, and their Grüneisen parameters are for pressure from all sides. A single mode's is less sure than a group's, above all at a low frequency.", "Left out are defects, melting and other changes of phase, and any anharmonicity beyond the modes' shift with strain.", "The spins are held in their order of 0 K at every temperature, so the change of volume as that order is lost, as in Invar, is left out too, as is their heat capacity.", "Heat's excitation of an ion's low-lying d or f levels isn't calculated, so where such levels are unequally filled the axes can be far off.", "A mean coefficient is over the directions, and at one temperature unless a range is named. The bulk moduli are Reuss's bound. Those at 0 and 300 K are the static lattice's at those temperatures' volumes, so they have only the softening that comes from swelling. The modes are grouped by frequency, and their Grüneisen parameters are weighted by heat capacity. Those, the thermal pressures and any compliances are at the volume of 0 K with zero-point motion, and the mean coefficient is the thermal pressure over three times the modulus there.", "Wavevectors q are in the reciprocal axes of the conventional cell.", "The remaining notes are on the crystal's structure and ground state.", "r²SCAN can choose the wrong magnetic order, or give one to a crystal that really has none."], "caution": "Some of these results are doubtful; see the notes after them.", "structure": {"cell": {"a": 10.626, "b": 7.397, "c": 7.38}, "sites": [["Gd", "4a", 0, 0.0333, 0], ["Gd", "8b", 0.2247, 0.2984, 0.2572], ["Ru", "4a", 0, 0.4988, 0.5088], ["O", "4a", 0, 0.416, 0.2586], ["O", "8b", 0.1255, 0.3063, 0.9695], ["O", "8b", 0.1304, 0.3254, 0.5485], ["O", "8b", 0.1327, 0.0243, 0.2569]], "relaxed_in": "r²SCAN", "starting_structure": "a calculated one from the Materials Project"}, "values": {"mean_linear_expansion_at_300_K_1e-6_per_K": 2.8, "expansion_by_axis_at_300_K_1e-6_per_K": {"a": 8.6, "b": -13.6, "c": 13.4}, "thermal_pressure_by_axis_at_300_K_MPa_per_K": {"a": 2.9, "b": -0.2, "c": 3.7}, "compliances_at_0_K_per_TPa": {"S11": 5.06, "S22": 9.12, "S33": 4.88, "S12": -2.18, "S13": -1.78, "S23": -1.44}, "mean_linear_expansion_by_temperature_1e-6_per_K": {"100 K": null, "200 K": 1.6, "300 K": 2.8, "400 K": 3.4, "500 K": 3.7, "700 K": 4.0, "1000 K": 4.2, "1300 K": null}, "mean_linear_expansion_from_300_to_1000_K_1e-6_per_K": 3.8, "fully_quasi_harmonic_expansion_at_300_K_1e-6_per_K": 2.5, "mean_gruneisen_parameter_at_300_K": 0.4, "mean_frequency_by_third_of_the_modes_cm-1": {"lowest": 118, "middle": 303, "highest": 528}, "gruneisen_parameter_by_third_of_the_modes": {"lowest": -0.6, "middle": 1.1, "highest": 1.0}, "part_of_mean_expansion_by_third_of_the_modes_1e-6_per_K": {"lowest": -1.7, "middle": 2.7, "highest": 1.7}, "thermal_pressure_at_300_K_MPa_per_K": 1.0, "zero_point_swelling_percent_of_volume": 0.52, "volume_at_300_K_Å3_per_atom": 13.26, "density_at_300_K_g_per_cm3": 7.8, "static_bulk_modulus_GPa": 123, "bulk_modulus_at_0_K_GPa": 121, "bulk_modulus_at_300_K_GPa": 118, "heat_capacity_at_constant_pressure_at_300_K_J_per_K_mol_atoms": 20.1, "specific_heat_at_300_K_J_per_g_K": 0.323, "calculated_wavevectors": [{"at": "q = (0, 0, 1/2)", "percent_of_zone": 25.0, "modes_as_cm-1_and_gruneisen_parameter": [[56, -2.4], [56, -2.4], [72, 0.1], [72, 0.1], [81, -2.8], [81, -2.8], [89, -1.5], [90, -1.5], [115, -0.2], [116, -0.2], [118, 0.9], [118, 1.0], [121, 1.0], [121, 1.0], [143, 0.8], [143, 0.8], [150, -0.4], [150, -0.4], [154, 0.6], [154, 0.5], [190, 1.69], [190, 1.66], [202, 0.73], [202, 0.75], [217, 0.66], [217, 0.68], [261, 1.37], [261, 1.39], [273, 0.79], [274, 0.77], [293, 2.4], [293, 2.4], [313, 1.04], [314, 1.0], [329, 0.67], [330, 0.65], [351, 0.57], [352, 0.46], [362, 1.63], [362, 1.69], [363, 0.92], [364, 0.89], [371, 1.3], [372, 1.32], [392, 0.3], [392, 0.31], [408, 0.85], [409, 0.84], [436, 0.66], [437, 0.63], [447, 1.3], [448, 1.27], [469, 1.83], [469, 1.83], [514, 0.92], [514, 0.92], [527, 1.3], [528, 1.3], [548, 1.25], [548, 1.24], [624, 0.65], [625, 0.66], [645, 0.76], [646, 0.75], [760, 0.68], [761, 0.68]]}, {"at": "q = (1/2, 1/2, 1/2)", "percent_of_zone": 25.0, "modes_as_cm-1_and_gruneisen_parameter": [[38, -7.5], [38, -7.5], [72, -6.0], [73, -6.0], [88, 0.4], [88, 0.3], [94, -0.3], [94, -0.2], [104, 0.7], [105, 0.7], [119, 1.0], [119, 1.0], [127, -0.2], [127, -0.2], [139, 0.8], [139, 0.8], [160, 0.2], [160, 0.2], [173, 0.62], [173, 0.6], [184, 0.98], [184, 1.01], [198, 1.77], [199, 1.83], [214, 0.84], [214, 0.84], [265, 1.42], [266, 1.44], [274, 1.31], [275, 1.33], [297, 1.55], [297, 1.58], [302, 0.87], [302, 0.96], [318, 0.68], [319, 0.72], [338, 0.86], [339, 0.82], [360, 1.17], [360, 1.18], [372, 1.15], [373, 1.21], [384, 0.84], [386, 0.82], [398, 1.03], [399, 1.0], [410, 0.56], [410, 0.59], [418, 0.98], [419, 1.0], [456, 1.3], [456, 1.3], [469, 1.2], [469, 1.2], [512, 1.26], [512, 1.27], [536, 1.22], [537, 1.21], [570, 1.29], [572, 1.3], [633, 0.73], [634, 0.73], [648, 0.62], [650, 0.63], [756, 0.65], [757, 0.66]]}, {"at": "q = (1/2, 1/2, 1/2)", "percent_of_zone": 25.0, "modes_as_cm-1_and_gruneisen_parameter": [[38, -7.3], [38, -7.5], [73, -6.0], [73, -5.8], [88, 0.4], [89, 0.4], [94, -0.3], [95, -0.3], [104, 0.7], [105, 0.7], [119, 0.9], [119, 0.9], [127, -0.2], [128, -0.2], [139, 0.8], [139, 0.8], [160, 0.2], [160, 0.2], [173, 0.63], [173, 0.6], [184, 1.04], [184, 1.03], [198, 1.78], [198, 1.78], [214, 0.83], [215, 0.85], [265, 1.4], [266, 1.41], [273, 1.33], [274, 1.35], [296, 1.45], [298, 1.58], [302, 0.93], [302, 0.99], [319, 0.71], [320, 0.7], [338, 0.84], [339, 0.8], [358, 1.16], [359, 1.19], [372, 1.19], [374, 1.19], [385, 0.83], [385, 0.81], [398, 1.02], [398, 1.02], [410, 0.57], [411, 0.61], [418, 0.98], [419, 0.99], [456, 1.3], [457, 1.3], [468, 1.17], [469, 1.19], [511, 1.27], [512, 1.27], [536, 1.2], [537, 1.21], [571, 1.3], [571, 1.31], [630, 0.71], [632, 0.73], [650, 0.64], [651, 0.63], [756, 0.66], [757, 0.66]]}, {"at": "q = (1, 0, 1/2)", "percent_of_zone": 25.0, "modes_as_cm-1_and_gruneisen_parameter": [[69, -5.5], [69, -4.8], [70, -3.3], [70, -2.7], [89, -0.3], [89, -0.3], [100, 1.2], [100, 1.2], [101, 0.2], [101, 0.3], [113, 1.1], [114, 1.1], [127, 0.2], [127, 0.2], [139, -0.4], [139, -0.4], [143, -0.7], [144, -0.7], [162, 0.9], [162, 0.8], [197, 1.23], [197, 1.23], [199, 2.16], [199, 2.22], [214, 0.79], [214, 0.79], [254, 1.11], [254, 1.15], [265, 0.96], [265, 0.95], [299, 1.93], [299, 1.95], [313, 0.15], [314, 0.4], [315, 0.8], [315, 0.46], [351, 0.83], [352, 0.83], [357, 1.02], [358, 1.04], [371, 2.11], [371, 2.1], [387, 0.82], [389, 0.81], [402, 0.92], [402, 1.05], [403, 0.86], [404, 1.07], [421, 0.68], [422, 0.67], [448, 1.17], [448, 1.19], [483, 1.14], [483, 1.15], [518, 1.17], [518, 1.17], [528, 1.53], [529, 1.52], [586, 1.26], [587, 1.26], [635, 0.64], [636, 0.65], [650, 0.53], [650, 0.53], [757, 0.66], [757, 0.66]]}]}, "measured": ["Measured on Gd3RuO7 (Cmcm): volume 13.11 Å³/atom (diffraction)."], "ground_state": {"method": "r²SCAN", "program": "dft", "energy_above_hull_meV_per_atom": 0, "magnetic_order": "ferrimagnetic", "kind_of_order_is_decided_in_this_method": false}, "notes_on_the_results": {"notes": ["As a check, a set that samples the zone more coarsely (one special wavevector, in a supercell of 44 atoms) gives a mean coefficient of 2.4 × 10⁻⁶/K and a mean Grüneisen parameter of 0.35, both at 300 K. Along an axis the two sets' coefficients differ by up to 0.8 × 10⁻⁶/K. Both sets were chosen by the learned potential PET-OMat, which gives 7.3 × 10⁻⁶/K for the mean coefficient at 300 K, on a structure that the potential relaxed and DFT didn't.", "By 1300 K its length along an axis has changed by over 1.7%, beyond which this first-order theory isn't trusted. At face value, and if the crystal stays solid, its mean coefficient is 4.3 × 10⁻⁶/K at 1300 K, which isn't counted as a result.", "At 100 K these wavevectors give a mean coefficient of −0.8 × 10⁻⁶/K, which may be far off and isn't counted as a result, since they stand poorly for the lowest modes.", "In the coarser set of wavevectors, the Grüneisen parameters of the groups of modes differ by up to 0.16, and their mean frequencies by up to 3%.", "Modes with a negative Grüneisen parameter, which stiffen as the crystal swells, take 2.9 × 10⁻⁶/K from the mean coefficient, which is 51% of what the rest adds. In the coarser set that share is 59%. They lie at 64 cm⁻¹ on average, with 73% of their kinetic energy on Gd.", "In DFT the crystal has no imaginary mode at the wavevectors that were calculated for these numbers, near the volume that zero-point motion gives it. It is stable throughout the zone in the learned potential PET-OMat, on a structure that the potential relaxed and DFT didn't.", "A wavevector is listed more than once where its magnetic state makes waves of that name unlike.", "A separate calculation of its harmonic spectrum, by frozen waves, found no imaginary mode at its own wavevectors.", "The remaining notes are on the crystal's structure and ground state.", "The crystal's relaxation began in space group Cmcm with 22 atoms in the primitive cell, and didn't keep that symmetry.", "The magnetic order is undecided, since the lowest states are too close to rank with confidence.", "Without a U, the gap in r²SCAN of a compound with moments on an open d shell can be several times too narrow.", "The ground state leaves out spin–orbit coupling, which is strong on Ru, and can change or remove the moments, and with them the order and any gap."]}, "run_times": {"this_property": ["The learned potential PET-OMat, relaxation, and quasi-harmonic phonons in supercells (22-atom unit cell): 5.4 min on 4 vCPUs (AMD EPYC).", "r²SCAN single point, 2128 runs (spin-polarised): from 52 s (22 atoms, 210 k-points) to 9.2 min (44 atoms, 108 k-points) on 16 vCPUs, summing to 123 h.", "Together these used 1966 vCPU-hours."]}}